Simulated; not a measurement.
{"formula": "La2MgIr3As4", "space_group": "P-4m2", "property": "electric field gradients and quadrupole couplings", "method": {"name": "r²SCAN", "program": "dft", "known_error": "These runs use's own PAW data, which differ from the ground state's."}, "notes": ["The gradients are for atoms at rest. Vzz is the tensor's principal value of largest size. A coupling is the size of eQVzz/h, for the isotope's tabulated quadrupole moment Q (Stone, IAEA, INDC(NDS)-0833, 2021). A site's number counts its element's sites in the structure's order.", "Spin–orbit coupling is left out, which can move the gradients at and beside Ir. In our tests it moved some heavy elements' by next to nothing, and Bi's in Bi₂Se₃ by over half."], "caution": "Some of these results are doubtful; see the notes after them.", "values": {"sites": {"La": {"Vzz_1e21_V_per_m2": -1.71, "asymmetry": 0.89, "isotope": "139La", "quadrupole_coupling_size_MHz": 8.52, "highest_NQR_line_MHz": 1.67}, "Mg": {"Vzz_1e21_V_per_m2": 0.0}, "Ir1": {"Vzz_1e21_V_per_m2": -4.4, "asymmetry": 0.0, "Vzz_axis": "along c", "isotope": "191Ir", "quadrupole_coupling_size_MHz": 86.7, "highest_NQR_line_MHz": 43.4}, "Ir2": {"Vzz_1e21_V_per_m2": -8.87, "asymmetry": 0.41, "Vzz_axis": "along c (towards a neighbouring As)", "isotope": "191Ir", "quadrupole_coupling_size_MHz": 175, "highest_NQR_line_MHz": 90.0}, "As1": {"Vzz_1e21_V_per_m2": -6.28, "asymmetry": 0.0, "isotope": "75As", "quadrupole_coupling_size_MHz": 47.2, "highest_NQR_line_MHz": 23.6}, "As2": {"Vzz_1e21_V_per_m2": -5.95, "asymmetry": 0.0, "isotope": "75As", "quadrupole_coupling_size_MHz": 44.8, "highest_NQR_line_MHz": 22.4}, "As3": {"Vzz_1e21_V_per_m2": -6.73, "asymmetry": 0.16, "isotope": "75As", "quadrupole_coupling_size_MHz": 50.6, "highest_NQR_line_MHz": 25.4}}}, "structure": {"cell": {"a": 4.362, "c": 10.215}, "sites": [["La", "2g", 0, 0.5, 0.2619], ["Mg", "1a", 0, 0, 0], ["Ir", "1b", 0.5, 0.5, 0], ["Ir", "2g", 0, 0.5, 0.6114], ["As", "1c", 0.5, 0.5, 0.5], ["As", "1d", 0, 0, 0.5], ["As", "2g", 0, 0.5, 0.8562]], "relaxed_in": "r²SCAN", "starting_structure": "a calculated one from the Alexandria database"}, "ground_state": {"method": "r²SCAN", "program": "dft", "energy_above_hull_meV_per_atom": 76, "magnetic_order": "none"}, "notes_on_the_results": {"notes": ["At Ir1, a coarser mesh of k-points changes the gradient by 5%.", "By Löwdin's projections in the DFT code, Ir1's d orbitals hold 8.29 electrons, and dxy + dx²−y² − (dxz + dyz)/2 − dz² is +0.11, with z along the axis of Vzz; Ir2's d orbitals hold 8.08 electrons, and dxy + dx²−y² − (dxz + dyz)/2 − dz² is −0.13, with z along the axis of Vzz. These counts move charge from anions to cations, so they compare only between sites with like neighbours, and to about 0.03 electron. A positive imbalance makes Vzz more positive, but uneven p orbitals, which aren't counted, often outweigh it.", "At Mg, Vzz is under 0.005 in size, and is counted as zero.", "The gradient at Ir1 and Ir2 is less sure than the known error says.", "At La, As1, As2 and As3, a coarser mesh of k-points may change the gradient by up to a quarter, or by 0.04 × 10²¹ V/m² where it is small.", "Where the asymmetry is near 1, Vzz's sign and axis say little."]}, "run_times": {"this_property": ["r²SCAN single point with electric field gradients (10 atoms, 2,028 k-points): 4.9 min on 4 vCPUs (Intel Xeon).", "r²SCAN single point with electric field gradients on a coarser k-mesh as a check (10 atoms, 968 k-points): 61 s on 4 vCPUs (Intel Xeon).", "r²SCAN single point (10 atoms, 432 k-points): 34 s on 4 vCPUs (AMD EPYC).", "Together these used 26 vCPU-minutes."]}}